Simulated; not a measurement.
{"formula": "BaSr2Al2Sn2", "space_group": "Immm", "property": "phonon-limited electrical resistivity", "method": {"name": "Harmonic phonons and their coupling to the electrons by linear response in PBEsol, with spin–orbit coupling, and then the Boltzmann equation, whose result our own script scales to the converged plasma energy", "program": "dft", "known_error": "In our tests on 16 heavy metals it gave 0.6 to 1.3 times the measured resistivities, and typically 0.85 times."}, "notes": ["The mesh of phonons stands for a supercell 13 Å wide. The electrons' smearing of 0.4 eV, with which the phonons were calculated, can hide a weak charge-density wave. For the sums over the Fermi surface, the phonons and their coupling were interpolated onto a much denser mesh.", "The resistivity that is given without an axis is the inverse of the conductivity's mean over directions, the mean free path is a mean too, and the plasma energy a root mean square.", "In our tests on 19 superconductors, which were without spin–orbit coupling, λ in PBEsol missed the value inferred from experiment by a factor of 1.4 on average.", "It's in PBEsol since we don't run r²SCAN's linear response with spin–orbit coupling."], "caution": "Some of these results are doubtful; see the notes after them.", "structure": {"cell": {"a": 4.537, "b": 5.131, "c": 19.993}, "sites": [["Ba", "2a", 0, 0, 0], ["Sr", "4j", 0.5, 0, 0.1829], ["Al", "4i", 0, 0, 0.4357], ["Sn", "4j", 0.5, 0, 0.3578]], "relaxed_in": "r²SCAN", "starting_structure": "a calculated one from the Open Quantum Materials Database"}, "values": {"resistivity_300K_microohm_cm": 64, "resistivity_by_axis_300K_microohm_cm": {"a": 36, "b": 62, "c": 370}, "resistivity_rise_300K_percent_per_K": 0.35, "resistivity_77K_microohm_cm": 12, "resistivity_of_8nm_wire_along_best_of_three_axes_300K_microohm_cm": 54, "current_weighted_mean_free_path_300K_nm": 7.5, "drude_lifetime_300K_fs": 15, "electronic_thermal_conductivity_by_wiedemann_franz_300K_W_per_m_K": 11, "plasma_energy_eV": 2.2, "plasma_energy_by_axis_eV": {"a": 2.9, "b": 2.3, "c": 0.93}, "root_mean_square_fermi_speed_1e6_m_per_s": 0.45, "states_of_both_spins_at_fermi_level_per_eV_per_atom": 0.3, "electron_phonon_coupling_lambda": 0.25, "transport_electron_phonon_coupling": 0.27, "phonon_energy_below_which_half_of_the_transport_coupling_lies_meV": 13, "phonon_energy_below_which_half_of_the_resistivity_at_77K_lies_meV": 12}, "ground_state": {"method": "r²SCAN", "program": "dft", "energy_above_hull_meV_per_atom": 0, "magnetic_order": "none"}, "notes_on_the_results": {"notes": ["The values aren't for the structure given, but for the one to which it relaxes again in PBEsol without spin–orbit coupling, where its volume is 3.7% smaller.", "In μΩ cm, the resistivity is 1207 times the transport coupling, λ_tr, over the square of the plasma energy in eV, times 0.97 for how fully 300 K excites the phonons, and times 1.01 for the rest: the current favours the states that scatter least, and the bands change within kT of the Fermi level. The rise with temperature and the value at 77 K are by Ziman's formula, which at 77 K lay 10 to 80% above the full Boltzmann equation in our tests.", "The wire is a square one along a, the best of three directions at right angles, whose walls scatter every electron diffusely. Wires in other directions may differ: in our two tests on cubic metals, they gave up to 7% more in NiAl, and about twice as much in ReO₃.", "The mean free path isn't scaled to the converged plasma energy, and its convergence with the mesh for the Fermi surface wasn't checked. With an eighth of the points on the mesh for the Fermi surface, the resistivity comes out within 1%, and the wire's differs by under 1%. The full mesh's density of states is within 3% of the converged one. The phonons' own mesh wasn't refined. The phonons were calculated directly at none of the wavevectors that would double the primitive cell, so an instability there could be missed."]}, "run_times": {"this_property": ["PBEsol single point, 2 runs (7 atoms): 8 s (48 k-points) and 21 s (384 k-points) on 4 vCPUs (Intel Xeon).", "PBEsol relaxation (7 atoms, 160 k-points, 8 steps): 31 s on 4 vCPUs (Intel Xeon).", "PBEsol+SOC DFPT electron–phonon coupling with its ground state, Boltzmann resistivity and Eliashberg equations (7 atoms, 72 k-points, 9-point q-mesh, 1,944-point fine k- and q-mesh): 58 min on 60 vCPUs (Intel Xeon).", "Together these used 58 vCPU-hours."]}}